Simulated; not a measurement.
{"formula": "Sr3YCr2O8", "space_group": "P1", "property": "electronic permittivity and Born charges", "method": {"name": "HSE06 perturbation theory, with the ions held, on the structure from r²SCAN+U (U = 1 eV on Cr), in its magnetic order", "program": "dft", "known_error": "In our tests of HSE06 on 15 magnetic insulators, beside four in which it gave no value or didn't finish, the electronic permittivity was typically 6% from the measured one, and no crystal's mean error was much over 10%, except in two compounds of Eu, whose values were 20 and 51% too high."}, "notes": ["The indices and the reflectance, at normal incidence, hold well below the gap and above the vibrations, and the polarisability is by Clausius and Mossotti's relation. A single permittivity is a mean over directions, and the single index and the reflectance follow from the mean electronic permittivity. The principal indices are listed lowest first, and the birefringence is their spread.", "Tensors have x along a and y in the plane of a and b, and a Born tensor is that of the atom at its site's listed position, with a row for each direction of the field. An element's sites are numbered in the structure's order.", "The structure's stability wasn't tested in HSE06.", "The remaining notes are on the crystal's structure and ground state.", "In our tests on oxides, the gap in r²SCAN with a U missed measured ones by 0.5 eV on average, and was about as often too wide as too narrow.", "r²SCAN+U can choose the wrong magnetic order, or give one to a crystal that really has none.", "With a U, an order of the d orbitals can distort a crystal far more than it really does."], "caution": "Some of these results are doubtful; see the notes after them.", "values": {"electronic_permittivity": 4.56, "refractive_index": 2.13, "principal_refractive_indices": [2.065, 2.1, 2.235], "birefringence": 0.17, "reflectance_below_the_gap": 0.131, "electronic_polarisability_Å3_per_formula_unit": 23.3, "electronic_permittivity_tensor": [[4.66, -0.36, 0.01], [-0.36, 4.61, 0.04], [0.01, 0.04, 4.4]], "born_charges_e": [{"site": "Sr1", "mean": 2.53, "tensor": [[2.35, -0.05, -0.01], [0.06, 2.52, 0.05], [-0.02, 0.06, 2.71]]}, {"site": "Sr2", "mean": 2.56, "tensor": [[2.32, -0.07, 0], [0.1, 2.58, 0.07], [-0.01, 0.04, 2.77]]}, {"site": "Sr3", "mean": 2.46, "tensor": [[2.43, 0.07, -0.01], [-0.06, 2.26, -0.13], [0, -0.13, 2.67]]}, {"site": "Y", "mean": 3.72, "tensor": [[3.82, 0.07, -0.05], [-0.19, 3.37, -0.06], [0.09, -0.01, 3.96]]}, {"site": "Cr1", "mean": 3.59, "tensor": [[3.68, 0.03, 0], [0.17, 4.1, 0.18], [-0.04, 0.16, 3.01]]}, {"site": "Cr2", "mean": 5.36, "tensor": [[6.02, -0.95, -0.02], [-0.95, 5.37, 0.27], [0.18, 0.04, 4.7]]}, {"site": "O1", "mean": -2.54, "tensor": [[-2.45, 0.13, -0.11], [0.19, -1.83, 0.04], [-0.06, 0.01, -3.35]]}, {"site": "O2", "mean": -2.76, "tensor": [[-3.33, 1.52, -0.06], [1.49, -3.29, -0.1], [-0.1, -0.12, -1.67]]}, {"site": "O3", "mean": -2.47, "tensor": [[-2.99, -1.16, -0.04], [-1.09, -2.96, 0.14], [-0.05, 0.07, -1.46]]}, {"site": "O4", "mean": -2.4, "tensor": [[-1.84, 0.07, 0.06], [0.02, -2.35, -0.06], [-0.02, 0.03, -3.01]]}, {"site": "O5", "mean": -2.45, "tensor": [[-1.89, 0, -0.12], [0, -1.89, -0.13], [-0.15, -0.06, -3.58]]}, {"site": "O6", "mean": -2.57, "tensor": [[-3.14, 1.35, 0.27], [1.34, -3.11, -0.21], [0.09, -0.06, -1.45]]}, {"site": "O7", "mean": -2.5, "tensor": [[-3.07, -1.14, 0.11], [-1.17, -2.94, 0.01], [0.11, -0.02, -1.5]]}, {"site": "O8", "mean": -2.52, "tensor": [[-1.91, 0.14, -0.02], [0.09, -1.84, -0.06], [-0.03, -0.01, -3.81]]}]}, "structure": {"cell": {"a": 5.42, "b": 5.421, "c": 6.686, "alpha": 66.14, "beta": 89.57, "gamma": 88.84}, "sites": [["Sr", "1a", 0, 0, 0], ["Sr", "1a", 0.0037, 0.7144, 0.5752], ["Sr", "1a", 0.5031, 0.5035, 0.9953], ["Y", "1a", 0.476, 0.1929, 0.5604], ["Cr", "1a", 0.5024, 0.858, 0.285], ["Cr", "1a", 0.9996, 0.3604, 0.2843], ["O", "1a", 0.0506, 0.1868, 0.6073], ["O", "1a", 0.2512, 0.1206, 0.2735], ["O", "1a", 0.2572, 0.5997, 0.2906], ["O", "1a", 0.4859, 0.7374, 0.6054], ["O", "1a", 0.5169, 0.0322, 0.93], ["O", "1a", 0.7458, 0.5758, 0.3173], ["O", "1a", 0.7468, 0.1077, 0.3], ["O", "1a", 0.9875, 0.5191, 0.976]], "relaxed_in": "r²SCAN+U (U = 1 eV on Cr)", "starting_structure": "a guess, made by putting other elements into a known structure and scaling its cell"}, "ground_state": {"method": "r²SCAN+U", "program": "dft", "energy_above_hull_meV_per_atom": 15, "magnetic_order": "antiferromagnetic", "kind_of_order_is_decided_in_this_method": false}, "notes_on_the_results": {"notes": ["Where the gap without exact exchange is narrow or closed, as it is here, HSE06's electronic permittivity can be far off.", "The remaining notes are on the crystal's structure and ground state.", "The crystal's relaxation began in space group Amm2 with 14 atoms in the primitive cell, and didn't keep that symmetry.", "The magnetic order is undecided, since the lowest states are too close to rank with confidence.", "The gap depends on the order: in r²SCAN+U and on the same k-points, another state, with a net moment of 1.0 μB per formula unit, has a gap that is 0.07 eV wider."]}, "run_times": {"this_property": ["HSE06 single point (28 atoms, 24 k-points, spin-polarised): 37 min on 16 vCPUs (AMD EPYC).", "HSE06 DFPT permittivity and Born charges with their ground state (28 atoms, 24 k-points, further k-points of its own for the field's response, spin-polarised): 32 min on 32 vCPUs (Intel Xeon).", "Together these used 27 vCPU-hours."]}}